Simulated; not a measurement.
{"formula": "La2ScAu2", "space_group": "P4/mbm", "property": "Mössbauer parameters", "of": {"nucleus": "197Au"}, "method": {"name": "r²SCAN", "program": "dft", "known_error": "Those of linear gold(I) were 11 to 38% too small, and those of square-planar gold(III) up to 1.9 mm/s off, most of all where the measured one is near zero. These runs use the DFT code's usual PAW data, as the ground state did."}, "notes": ["The hyperfine field rests on the calculated magnetic order, leaves out its orbital and dipolar parts, which can be as large, and isn't given as a value. It has hardly been tested at this nucleus, and may be several times off.", "Spin–orbit coupling is left out, which can move the gradients at and beside Au. In our tests it moved some heavy elements' by next to nothing, and Bi's in Bi₂Se₃ by over half.", "The gradients are those of the magnetic state, whose order, uneven filling of the orbitals or slight distortion can give a site a gradient or an asymmetry that the structure's symmetry forbids.", "Where the asymmetry is near 1, the signs and Vzz's axis say little.", "The line was fitted to shifts from −1.47 to +2.45 mm/s, so one outside that range may be further off."], "caution": "The crystal's structure or ground state is in some doubt; see the notes after the results.", "structure": {"cell": {"a": 8.193, "c": 4.021}, "sites": [["La", "4g", 0.1704, 0.6704, 0], ["Sc", "2b", 0, 0, 0.5], ["Au", "4h", 0.3675, 0.8675, 0.5]], "relaxed_in": "r²SCAN", "starting_structure": "a calculated one from the Alexandria database"}, "values": {"sites": {"Au": {"isomer_shift_mm_per_s": null, "quadrupole_splitting_mm_per_s": 4.09, "Vzz_1e21_V_per_m2": 34.2, "asymmetry": 0.9, "Vzz_axis": "along c", "contact_hyperfine_field_T": null}}}, "ground_state": {"method": "r²SCAN", "program": "dft", "energy_above_hull_meV_per_atom": 89, "magnetic_order": "ferromagnetic", "kind_of_order_is_decided_in_this_method": false}, "notes_on_the_results": {"notes": ["The parameters are for atoms at rest. Velocities are for the γ ray of 77.3 keV. The splitting has the sign of eQVzz, for the ground level's tabulated quadrupole moment Q of +547 mb (Stone, IAEA, INDC(NDS)-0833, 2021).", "At Au the isomer shift comes out as +7.26 mm/s.", "At Au the calculation gives a contact hyperfine field of −2.2 T, counted as positive along the crystal's net spin moment.", "By Löwdin's projections in the DFT code, Au's d orbitals hold 9.56 electrons, and dxy + dx²−y² − (dxz + dyz)/2 − dz² is 0.00, with z along the axis of Vzz. These counts move charge from anions to cations, so they compare only between sites with like neighbours, and to about 0.03 electron. A positive imbalance makes Vzz more positive, but uneven p orbitals, which aren't counted, often outweigh it.", "The isomer shift is against a source in Pt, from the density at the nucleus by a straight line that is fitted to the measured shifts of 12 sites. It misses those by nearly a fifth of their range, so the shift isn't given as a value.", "The remaining notes are on the crystal's structure and ground state.", "DFT often gives a metal weak moments that the real one lacks, so this one's may not be real."]}, "run_times": {"this_property": ["r²SCAN single point with electric field gradients (10 atoms, 1,372 k-points, spin-polarised): 2.8 min on 16 vCPUs (Intel Xeon).", "r²SCAN single point with electric field gradients on a coarser k-mesh as a check (10 atoms, 704 k-points, spin-polarised): 5.5 min on 4 vCPUs (Intel Xeon).", "r²SCAN single point (10 atoms, 350 k-points, spin-polarised): 51 s on 16 vCPUs (AMD EPYC).", "Together these used 80 vCPU-minutes."]}}